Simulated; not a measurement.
{"formula": "VO(OH)", "space_group": "Pnma", "property": "refractive index and optical absorption", "method": {"name": "r²SCAN+U by independent particles, moved to HSE06's gap, without excitons, local fields, phonons or spin–orbit coupling", "program": "dft", "known_error": "We have no test on magnets, and in our tests on 54 other crystals with direct gaps over 1.2 eV, it missed the refractive index measured below the gap by 3% on average."}, "notes": ["HSE06 can hold up moments and open a false gap in a compound that is really a metal, as many with one d electron or a mixed valence are.", "The onsets share the error of HSE06's gap. In our tests on seven magnetic oxides of Ti or V, HSE06's gap was 0.9 to 2.2 eV wider than the measured one.", "Coordinates of k are in the reciprocal axes of the conventional cell.", "The remaining notes are on the crystal's structure and ground state.", "In our tests on oxides, the gap in r²SCAN with a U missed measured ones by 0.5 eV on average, and was about as often too wide as too narrow.", "r²SCAN+U can choose the wrong magnetic order, or give one to a crystal that really has none."], "caution": "Some of these results are doubtful; see the notes after them.", "values": {"refractive_index_at_long_wavelengths": 2.12, "electronic_permittivity": 4.49, "refractive_index_at_589_nm": 2.3, "refractive_index_at_589_nm_by_polarisation": {"along a": 2.22, "along b": 2.26, "along c": 2.42}, "birefringence_at_long_wavelengths": 0.098, "birefringence_at_589_nm": 0.201, "abbe_number": null, "onset_of_direct_absorption_at_1_per_μm_eV": 2.44, "onset_above_band_gap_eV": 0.01, "onset_of_direct_absorption_at_10_per_μm_eV": 2.65, "direct_absorption_at_589_nm_per_μm": 0, "efficiency_of_an_ideal_solar_cell_0.5_μm_thick_by_direct_absorption_percent": 13.5}, "structure": {"cell": {"a": 9.863, "b": 3.086, "c": 4.621}, "sites": [["V", "4c", 0.1462, 0.25, 0.0521], ["O", "4c", 0.2978, 0.25, 0.7944], ["O", "4c", 0.4449, 0.25, 0.3068], ["H", "4c", 0.415, 0.25, 0.1048]], "relaxed_in": "r²SCAN+U (U = 1 eV on V)", "starting_structure": "a calculated one from the Materials Project"}, "ground_state": {"method": "r²SCAN+U", "program": "dft", "energy_above_hull_meV_per_atom": 0, "magnetic_order": "ferromagnetic"}, "notes_on_the_results": {"notes": ["Every transition is moved up by 1.61 eV, which makes the least direct gap 2.43 eV, as in HSE06. That is also its band gap.", "The transition across r²SCAN+U's least direct gap, at a point near k = (0, 0.24, 0), is weak: its Kane energy 2|p|²/m is 0.06 eV, as a mean over polarisations (0.00 along a, 0.19 along b and 0.00 along c). No transition at that point up to 3.0 eV higher has a mean Kane energy of 1 eV.", "Some polarisation reaches 1 per μm at 2.43 eV, and at 2.90 eV all of them do, a spread of 0.47 eV. By axis, it is first reached at 2.90 eV along a, 2.43 eV along b and 2.50 eV along c.", "Up to 9 eV, the mean ε₂, smoothed by 0.1 eV, has peaks of 4.1 at 3.3 eV and 3.0 at 6.2 eV.", "The mean index rises by 0.3921 from 656 to 486 nm, for an Abbe number of 3.3, which doesn't count, since the crystal absorbs at or near those wavelengths.", "Sunlight (AM1.5G) offers 7.1 mA/cm² above the band gap of 2.43 eV, of which a film 500 nm thick on a mirror, with no reflection at its front, absorbs 6.9. With only the radiative loss of a perfect absorber with that gap, a film's efficiency would be 13.5%. That is as uncertain as the absorption near the edge.", "The shift exceeds the gap that it corrects, so the strength of the absorption near the edge is uncertain. Where that absorption is strong, the index is uncertain too, even at long wavelengths. In a magnet one shift for all transitions is crude, and those within an ion's own shell, which colour many such crystals, are missing."]}, "run_times": {"this_property": ["HSE06 single point with band energies (16 atoms, 64 k-points, bands at 2 k-points, spin-polarised): 47 s on 16 vCPUs (Intel Xeon).", "r²SCAN+U single point with independent-particle optics (16 atoms, 256 k-points, 113 bands, k·p interpolation between the k-points, spin-polarised): 46 s on 16 vCPUs (Intel Xeon).", "r²SCAN+U single point with independent-particle optics (16 atoms, 256 k-points, 1 k-point for the optics, 40 empty bands, spin-polarised): 34 s on 16 vCPUs (Intel Xeon).", "Together these used 34 vCPU-minutes."]}}